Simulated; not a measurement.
{"formula": "C2H6O6Zn", "space_group": "P2_1/c", "property": "band gap", "method": {"name": "HSE06, without phonons or spin–orbit coupling, but for the values that name the coupling", "program": "dft"}, "notes": ["Coordinates of k are in the reciprocal axes of the conventional cell."], "structure": {"cell": {"a": 8.564, "b": 6.955, "c": 9.286, "beta": 98.19}, "sites": [["Zn", "2a", 0, 0, 0], ["Zn", "2d", 0.5, 0, 0.5], ["H", "4e", 0.0356, 0.1543, 0.2719], ["H", "4e", 0.2044, 0.1027, 0.2316], ["H", "4e", 0.172, 0.0408, 0.6197], ["H", "4e", 0.2589, 0.6181, 0.4469], ["H", "4e", 0.2884, 0.1026, 0.9809], ["H", "4e", 0.4061, 0.7394, 0.7426], ["C", "4e", 0.1717, 0.6026, 0.07], ["C", "4e", 0.4771, 0.2043, 0.2135], ["O", "4e", 0.0615, 0.7152, 0.0886], ["O", "4e", 0.0949, 0.1296, 0.1901], ["O", "4e", 0.2173, 0.0122, 0.9225], ["O", "4e", 0.2827, 0.645, -0.0011], ["O", "4e", 0.4088, 0.406, 0.7914], ["O", "4e", 0.4181, 0.2449, 0.5871]], "relaxed_in": "r²SCAN+rVV10", "starting_structure": "a measured one from the Crystallography Open Database"}, "values": {"band_gap_eV": 6.53, "gap_type": "indirect", "valence_top_at": "Γ", "conduction_bottom_at": "zone-boundary point k = (0, 0.5, 0)", "least_direct_gap_eV": 6.57, "least_direct_gap_at": "Γ", "band_gap_with_spin_orbit_eV": 6.53}, "ground_state": {"method": "r²SCAN+rVV10", "program": "dft", "energy_above_hull_meV_per_atom": 83, "band_gap_eV": 4.95, "magnetic_order": "none"}, "notes_on_the_results": {"notes": ["Spin–orbit coupling doesn't change the gap in r²SCAN on this structure, and so is taken not to change HSE06's."], "on_the_method": {"known_error": "In our tests on 19 crystals other than halides to which it gave over 6 eV, HSE06 missed the measured gap, mostly an edge of absorption, by 0.65 eV on average, and was usually too narrow."}}, "run_times": {"this_property": ["HSE06 single point with band energies (60 atoms, 12 k-points, bands at 7 k-points): 32 s on 16 vCPUs (AMD EPYC).", "r²SCAN single point, 2 runs (60 atoms): 9 s (16 k-points) and 16 s (72 k-points) on 16 vCPUs (AMD EPYC).", "r²SCAN single point with band energies, 3 runs (60 atoms, 16 k-points): from 10 s (bands at 8 k-points) to 28 s (bands at 69 k-points) on 16 vCPUs (AMD EPYC), summing to 52 s.", "r²SCAN+SOC single point with band energies (60 atoms, 16 k-points, with a search for the band edges over many further k-points): 30 s on 16 vCPUs (AMD EPYC).", "Together these used 37 vCPU-minutes.", "Of these, the runs added for a study of the band edges with spin–orbit coupling (methods run: r²SCAN, r²SCAN+SOC) used 29 vCPU-minutes.", "A calculation may also rest on runs that weren't added for it."]}}